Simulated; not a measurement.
{"formula": "Fe3GaGe2", "space_group": "P6/mmm", "property": "orbital make-up of the electronic states", "method": {"name": "r²SCAN, with Löwdin's projections of the states", "program": "our DFT code", "known_error": "In our tests on 61 crystals, our DFT code and VASP agreed within 0.05 eV on a centre and 1 point on a share nine times in ten, but another choice of orbitals often changes a share by 10 to 60% of itself, and typically moves a centre by 0.1 eV, or by 0.3 for an early metal's d and 0.7 for a metal's p."}, "notes": ["Our DFT code projects the states on free atoms' orbitals, made orthogonal by Löwdin's method, and our own script averages over energy, so counts and shares are approximate.", "A shell's centre is the mean energy of the middle 80% of its filled states, over all its element's atoms, and its marks are the means around their 10% and 90% points. Its count includes its share of the bonds, so a formally empty shell has one too.", "Energies are from the Fermi level, and states are counted down to −12 eV, or −17 for Ga 4s, Ga 4p, Ge 4s and Ge 4p. A shell may have gaps between its marks, so its centre is a mean and needn't be a level. Weight in a distant band can pull a mark far out, and the centre too.", "Densities of states are of both spins, and are converged to about 5%, except beside narrow peaks and in dips. Those at the Fermi level are averaged over about 0.1 eV, so beside a steep edge they take in its tail.", "The rest of the states lies in shells that aren't named, such as most elements' outer s, or in no orbital, as between the atoms. Most metals' empty p shells aren't projected on, so their neighbours' counts and shares take in part of that weight.", "The remaining notes are on the crystal's structure and ground state.", "r²SCAN puts the magnetic metals Cr, Fe and Co too low in energy beside many of their compounds, so one that has been made can seem unstable, most of all where that element is among its competing phases.", "r²SCAN can give a metal moments that are too large, or that the real one lacks, and can choose the wrong order."], "values": {"filled_shells": {"Fe 3d": {"electrons_per_atom": 6.8, "centre_eV": -2.73, "lower_mark_eV": -4.8, "upper_mark_eV": -1.0}, "Ga 4s": {"electrons_per_atom": 1.4, "centre_eV": -6.67, "lower_mark_eV": -8.2, "upper_mark_eV": -2.8}, "Ga 4p": {"electrons_per_atom": 2.1, "centre_eV": -3.3, "lower_mark_eV": -8.2, "upper_mark_eV": -1.2}, "Ge 4s": {"electrons_per_atom": 1.4, "centre_eV": -9.28, "lower_mark_eV": -11.6, "upper_mark_eV": -4.8}, "Ge 4p": {"electrons_per_atom": 2.9, "centre_eV": -4.02, "lower_mark_eV": -8.0, "upper_mark_eV": -1.2}}, "states_at_the_fermi_level_per_eV_per_atom": 0.3, "mean_states_per_eV_per_atom_in_ranges_from_the_fermi_level": {"−1.5 to 0 eV": 0.59, "−0.3 to 0 eV": 0.46, "0 to 0.3 eV": 0.21, "0 to 1.5 eV": 0.72}, "shares_at_the_fermi_level_percent": {"Fe 3d": 75, "Ge 4p": 14, "Ga 4p": 5, "Ge 4s": 3, "the rest": 4}, "states_at_the_fermi_level_per_eV_per_atom_of_its_element": {"Fe 3d": 0.45, "Ga 4s": 0.002, "Ga 4p": 0.095, "Ge 4s": 0.025, "Ge 4p": 0.12}}, "structure": {"cell": {"a": 4.986, "c": 4.05}, "sites": [["Fe", "3f", 0.5, 0, 0], ["Ga", "1a", 0, 0, 0], ["Ge", "2d", "1/3", "2/3", 0.5]], "relaxed_in": "r²SCAN", "starting_structure": "a calculated one, made by putting other elements into a structure from the Materials Project or the Crystallography Open Database and relaxing it with the learned potential PET-OMat"}, "ground_state": {"method": "r²SCAN", "program": "our DFT code", "energy_above_hull_meV_per_atom": 1, "magnetic_order": "antiferromagnetic"}, "notes_on_the_results": {"notes": ["Within 1.5 eV of the Fermi level the density of states, per eV and atom and averaged over about 0.1 eV, is highest (1.42) at +1.35 eV. Within 1.5 eV of the Fermi level it is lowest (0.20) at +0.15 eV."]}, "run_times": {"this_property": ["Our DFT code, r²SCAN single point with density of states (12 atoms, 320 k-points, 1,800-point k-mesh for the density of states, spin-polarised): 21 s on 16 vCPUs (AMD EPYC)."]}}